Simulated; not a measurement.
{"property": "formation energy and charge levels of a defect in a 2D semiconductor or insulator", "host": "monolayer GaS (GaSe type)", "formula": "GaS", "defect": "Mg on a site of Ga", "symbol": "Mg_Ga", "series": ["Atoms on a site of Ga, in monolayer GaS, with what is put in changing", "Monolayers with Mg on the site of a cation, with the host changing"], "method": "Plane-wave PAW DFT in our DFT code, on a free-standing monolayer that repeats only in its plane, with no symmetry and no vibrations. r²SCAN+rVV10 made 66 rough relaxations in a cell of 48 sites at one k-point, from different sites, remade bonds, random moves and net spins, and from the lowest neutral shapes among 120 relaxations in the learned potential PET-MAD and in another. r²SCAN+rVV10 relaxed the lowest few at each charge in the main cell of 144 sites at Γ, and HSE06, which has no dispersion here, relaxed the lowest few of those, and each charge's shape at the next. r²SCAN+rVV10 also tried HSE06's lowest. rev-vdW-DF2 relaxed only r²SCAN+rVV10's lowest, or failing that HSE06's. Each of these three functionals has its own lattice, which is held. Forces were brought under 0.025 eV/Å. The charges from −2 to +2 were tried. The screened hybrid is a single point on HSE06's structure. It is r²SCAN with a share of exact exchange that follows the sheet's calculated screening, from 15% at short range to 100% at long range. Spin–orbit coupling is only in the values that name it, which are single points with any moment along the normal. Each listed charge's lowest state in the main cell was tested by our DFT code's search for lower electronic states. A charged cell is corrected to a lone defect by our own form of the dielectric-slab correction (after Komsa and others, Phys. Rev. X 4, 031044), with r²SCAN+rVV10's static polarisabilities and the far atoms' potentials. The large cell has 256 sites.", "lab_check_and_known_error": "This kind missed its lab check for levels, sites and ionisation energies, and passed it for the type of doping. The levels were measured by tunnelling in Mo and W dichalcogenides on substrates, while these sheets are free, and are themselves uncertain by 0.1 to 0.35 eV. With spin–orbit shifts added, HSE06's one-electron levels missed 21 measured depths by 0.30 eV on average (14% of the gap, against a mark of 10%), mostly by being shallower, and ordered 87% of clearly different pairs rightly. Its charge transition levels missed 12 by 0.29 eV (15%), the screened hybrid's by 0.27 (14%), and both ordered only 55% rightly. HSE06 had the measured type of doping in 24 of 26 cases, and the site, shape or spin in 10 of 14, some of them measured on thicker crystals, and two hosts' ionisation energies missed by 3% on average. Before doubtful measurements were set aside those were 25 of 29, 10 of 15 and, for three hosts, 6%. No formation energy was checked against a measurement. In r²SCAN+rVV10, and mostly in Mo and W dichalcogenides, a cell about twice as large moved formation energies and levels by 0.02 eV on average (under 1% of the mean energy or gap), though a shallow carrier's can move by 0.2. In that functional VASP repeated 49 formation energies to 0.02 eV on average (0.7% of their mean size), and 99 levels to under 0.01 eV (0.3% of the gap). In 59 cases from across this kind, a search with three times the starts found an HSE06 state that was over 0.1 eV lower (4% of a typical gap) at 10 of 195 charges, by up to 0.85 eV, though at none in a Mo or W dichalcogenide.", "definitions": "A defect counts as named while its guests stay near their sites and no other atom leaves its own by most of a bond. Other defects of the same atoms, such as swaps, weren't searched in full. Charge transition levels are thermodynamic, between the lowest shapes and spins found at each charge, and include the weakly screened energy of charging a sheet in vacuum. Of the band gaps, only the screened hybrid's and G₀W₀'s have that energy too, so a level just beyond another method's edge (a negative depth) can be inside a free sheet's gap. The screened hybrid's depths can be a few tenths of an eV too large, as its gap is mostly wider than G₀W₀'s and lacks spin–orbit coupling. A substrate or a dielectric would narrow the gap, and make donors and acceptors shallower. A carrier spreads over the cell if its mean weight on the outer half of the atoms is over 60% of that on all. A charge that is only such a carrier isn't counted, and a method that doesn't hold a charge has no value for its levels. A defect that is positive at mid-gap acts as a donor, and one that is negative as an acceptor, while a neutral one may still be a deep trap. There two charges are given where a level lies within 0.1 eV, and a neutral defect's spread carrier counts as given up. The screening length is 2π times the in-plane polarisability. One-electron levels are Kohn–Sham eigenvalues above that method's valence band, aligned by the far atoms with no charge correction. They're among the ten bands on either side of the last filled one, less those that spread over the cell. Without spin or spin–orbit coupling each holds two electrons. HSE06's solid reservoirs have r²SCAN+rVV10's cells, which are scaled to its own minimum unless they hold layers, chains or molecules. In a limit that is rich in one of the host's elements, the monolayer sets the other's, and no further compound is considered. A method in which the monolayer is unstable against its elements has no such limits. Heights count from the bent sheet, and nearest atoms are in Å from the defect's middle, with z along the normal. Moments are Hirshfeld's. A small v is a vacancy.", "notes": ["At the charge +2, r²SCAN+rVV10 didn't hold a further hole at the defect.", "At the charge -2, r²SCAN+rVV10 didn't hold a further electron at the defect."], "host_values": {"lattice_constants_Å": {"HSE06": [3.598], "r²SCAN+rVV10": [3.577], "rev-vdW-DF2": [3.61]}, "bonds_in_HSE06_Å": {"Ga–S": [2.33], "Ga–Ga": [2.46]}, "band_gap_eV": {"HSE06": 3.24, "screened hybrid": 4.29, "r²SCAN+rVV10": 2.81, "rev-vdW-DF2": 2.43, "r²SCAN+rVV10 with spin–orbit coupling": 2.8, "G₀W₀ from r²SCAN, on HSE06's structure": 4.25}, "valence_band_from_the_vacuum_eV": {"HSE06": -6.78, "screened hybrid": -7.34, "r²SCAN+rVV10": -6.49, "rev-vdW-DF2": -6.45, "r²SCAN+rVV10 with spin–orbit coupling": -6.49}, "static_screening_length_in_r²SCAN+rVV10_Å": 32.8, "carriers_trapped_by_the_perfect_sheet": {"about": "In the same cells and methods, the sheet with no defect was searched for a pair of holes or of electrons that traps itself, from joined atoms and broken bonds, and in HSE06 for a single carrier, from a few distortions. A positive depth means that they are lower trapped than in the band, and a negative one that the state is metastable. No barrier to trapping was calculated, and none of this was checked against a measurement.", "states": [{"carriers": "two electrons", "structure_in_HSE06": "Of the host's atoms, these have drawn together: Ga–Ga from 4.36 to 2.71 Å. Of the host's atoms, these have drawn apart: Ga–S from 2.33 to 3.26 Å and Ga–S from 2.33 to 3.27 Å.", "transition": "(0/-2)", "below_the_conduction_band_eV": {"HSE06": -0.64, "screened hybrid": -0.13, "r²SCAN+rVV10": -0.77}}, {"carriers": "a hole", "structure_in_HSE06": "No bond is made or broken. The largest moment is 0.12 μB, on Ga.", "transition": "(+1/0)", "above_the_valence_band_eV": {"HSE06": -0.27, "screened hybrid": 0.25}}, {"carriers": "two holes", "structure_in_HSE06": "Of the host's atoms, these have drawn apart: Ga–Ga from 2.46 to 4.32 Å.", "transition": "(+2/0)", "above_the_valence_band_eV": {"HSE06": -0.43, "screened hybrid": 0.01, "r²SCAN+rVV10": -0.83}}]}, "formation_energy_eV_per_formula_unit": {"HSE06": -1.55, "r²SCAN+rVV10": -1.46, "rev-vdW-DF2": -1.28}}, "formation_energy_when_neutral_eV": {"from hcp Mg and solid Ga (Cmce)": {"HSE06": 0.22, "r²SCAN+rVV10": 0.16, "rev-vdW-DF2": 0.09, "r²SCAN+rVV10 in the large cell": 0.15}, "on the two limits": "They are lower bounds, since a guest's own compounds with the host's elements may form first, which can raise them by several eV.", "Ga-rich, with Mg from hcp Mg": {"HSE06": 0.22, "r²SCAN+rVV10": 0.16, "rev-vdW-DF2": 0.09}, "S-rich, with Mg from hcp Mg": {"HSE06": -1.33, "r²SCAN+rVV10": -1.31, "rev-vdW-DF2": -1.18}}, "charge_with_the_Fermi_level_at_mid_gap": {"HSE06": "-1", "screened hybrid": "-1", "r²SCAN+rVV10": "-1", "rev-vdW-DF2": "-1"}, "charges_stable_within_the_gap": {"HSE06": [1, 0, -1], "screened hybrid": [1, 0, -1]}, "charge_transition_levels": [{"transition": "(+1/0)", "from_the_vacuum_eV": {"HSE06": -5.92, "screened hybrid": -6.08, "r²SCAN+rVV10": -6.13, "rev-vdW-DF2": -6.13, "r²SCAN+rVV10 with spin–orbit coupling": -6.13, "r²SCAN+rVV10 in the large cell": -6.13}, "above_the_valence_band_eV": {"HSE06": 0.86, "screened hybrid": 1.26, "r²SCAN+rVV10": 0.36, "rev-vdW-DF2": 0.31, "r²SCAN+rVV10 with spin–orbit coupling": 0.36, "r²SCAN+rVV10 in the large cell": 0.37}, "below_the_conduction_band_eV": {"HSE06": 2.38, "screened hybrid": 3.04, "r²SCAN+rVV10": 2.45, "rev-vdW-DF2": 2.12, "r²SCAN+rVV10 with spin–orbit coupling": 2.45, "r²SCAN+rVV10 in the large cell": 2.44}}, {"transition": "(0/-1)", "from_the_vacuum_eV": {"HSE06": -5.37, "screened hybrid": -5.38, "r²SCAN+rVV10": -5.38, "rev-vdW-DF2": -5.54, "r²SCAN+rVV10 with spin–orbit coupling": -5.38, "r²SCAN+rVV10 in the large cell": -5.38}, "above_the_valence_band_eV": {"HSE06": 1.4, "screened hybrid": 1.96, "r²SCAN+rVV10": 1.11, "rev-vdW-DF2": 0.91, "r²SCAN+rVV10 with spin–orbit coupling": 1.11, "r²SCAN+rVV10 in the large cell": 1.12}, "below_the_conduction_band_eV": {"HSE06": 1.83, "screened hybrid": 2.34, "r²SCAN+rVV10": 1.69, "rev-vdW-DF2": 1.52, "r²SCAN+rVV10 with spin–orbit coupling": 1.69, "r²SCAN+rVV10 in the large cell": 1.69}}], "agreement_of_the_methods": "HSE06, r²SCAN+rVV10 and rev-vdW-DF2 agree on the sign of the formation energy from the elements, and span 0.13 eV, or 59% of the largest. HSE06, screened hybrid, r²SCAN+rVV10 and rev-vdW-DF2 agree on its charge at mid-gap. From the vacuum, the 4 functionals' (+1/0) levels span 0.21 eV, or 6% of HSE06's gap. From the vacuum, the 4 functionals' (0/-1) levels span 0.17 eV, or 5% of HSE06's gap.", "states": [{"charge": 1, "method": "HSE06", "net_spin_μB": 0, "structure": "One Mg lies 1.32 Å outwards from a site of Ga, with 3 S at 2.33 Å. From it, that site's other neighbours are 1 Ga at 4.62 Å.", "Bader_charges_e": ["Mg +1.65"], "one_electron_levels_in_the_gap_eV": {"HSE06": ["2.83: empty, 61% on Ga, 35% on S", "2.99: empty, 50% on Ga, 48% on S"], "r²SCAN+rVV10 with spin–orbit coupling": ["2.18 (×2): empty", "2.53 (×2): empty"]}, "charge_correction_eV": 0.84, "nearest_atoms": ["Mg 0.00 0.00 2.54", "S 0.00 2.33 2.43", "S 2.02 -1.17 2.43", "S -2.02 -1.17 2.43", "Ga 0.00 0.00 -2.08"]}, {"charge": 0, "method": "HSE06", "net_spin_μB": 1, "structure": "One Mg lies 0.41 Å outwards from a site of Ga, with 3 S at 2.38 Å and 1 Ga at 3.03 Å.", "largest_moments_μB": ["Ga 0.38", "Mg 0.15", "S 0.10", "S 0.10", "S 0.10"], "Bader_charges_e": ["Mg +1.61"], "one_electron_levels_in_the_gap_eV": {"HSE06": ["0.17: up, filled, 56% on S, 34% on Ga, 9% on Mg", "1.76: down, empty, 43% on Ga, 42% on S, 15% on Mg"], "r²SCAN+rVV10 with spin–orbit coupling": ["0.11: filled", "1.20: empty"]}, "nearest_atoms": ["Mg 0.00 0.00 1.68", "S 0.00 2.26 2.41", "S 1.96 -1.13 2.40", "S -1.96 -1.13 2.41", "Ga 0.00 0.00 -1.35"]}, {"charge": -1, "method": "HSE06", "net_spin_μB": 0, "structure": "One Mg lies 0.31 Å outwards from a site of Ga, with 3 S at 2.43 Å and 1 Ga at 2.66 Å.", "Bader_charges_e": ["Mg +1.61"], "one_electron_levels_in_the_gap_eV": {"HSE06": ["0.01: filled, 62% on S, 37% on Ga", "0.10 (×2): filled, 64% on S, 36% on Ga", "0.50: filled, 52% on S, 36% on Ga, 12% on Mg"], "r²SCAN+rVV10 with spin–orbit coupling": ["0.09 (×4): filled", "0.49 (×2): filled"]}, "charge_correction_eV": 0.79, "nearest_atoms": ["Mg 0.00 0.00 1.61", "Ga 0.00 0.00 -1.05", "S 0.00 2.26 2.49", "S 1.96 -1.13 2.50", "S -1.96 -1.13 2.49", "Ga -1.76 3.12 1.29", "Ga 1.75 3.12 1.28", "Ga -1.82 -3.08 1.29", "Ga -3.58 -0.04 1.29", "Ga 1.82 -3.08 1.29", "Ga 3.58 -0.04 1.29"]}], "run_times": ["r²SCAN+rVV10 single point in our DFT code (48 atoms): 14 s on 4 vCPUs (AMD EPYC).", "r²SCAN+rVV10 rough relaxations of the search, up to eight in turn, in our DFT code, 16 runs (48 atoms): 67 to 2,228 s each on 4 vCPUs (AMD EPYC, Intel Xeon).", "relaxations with a learned potential, and not DFT (48 atoms): 8 s on one shared H100.", "relaxations with the learned potential PET-MAD, and not DFT (48 atoms): 79 s on 16 vCPUs (Intel Xeon).", "r²SCAN+rVV10 single point in our DFT code, 5 runs (144 atoms): 38 to 178 s each on 16 vCPUs (AMD EPYC, Intel Xeon).", "r²SCAN+rVV10 relaxation in our DFT code, 6 runs (144 atoms): 112 to 414 s each on 16 vCPUs (AMD EPYC, Intel Xeon).", "HSE06 single point in our DFT code (144 atoms): 14 s on one H200.", "HSE06 relaxation in our DFT code, 7 runs (144 atoms): 12 to 29 s each on one H100.", "HSE06 search for a lower electronic state in our DFT code, 3 runs (144 atoms): 35 to 49 s each on one H100.", "r²SCAN+rVV10 search for a lower electronic state in our DFT code, 3 runs (144 atoms): 209 to 583 s each on 16 vCPUs (Intel Xeon).", "screened hybrid single point in our DFT code (144 atoms): 35 s on one H200.", "screened hybrid single point with a search for a lower electronic state in our DFT code, 3 runs (144 atoms): 42 to 99 s each on one H100.", "rev-vdW-DF2 single point in our DFT code (144 atoms): 43 s on 16 vCPUs (AMD EPYC).", "rev-vdW-DF2 relaxation with a search for a lower electronic state in our DFT code, 3 runs (144 atoms): 66 to 203 s each on 16 vCPUs (AMD EPYC, Intel Xeon).", "r²SCAN+rVV10 spin–orbit single point in our DFT code (144 atoms): 12 s on one H200.", "r²SCAN+rVV10 spin–orbit single point with a search for a lower electronic state in our DFT code, 3 runs (144 atoms): 14 to 35 s each on one H100.", "r²SCAN+rVV10 single point in our DFT code (256 atoms): 74 s on 32 vCPUs (AMD EPYC).", "r²SCAN+rVV10 relaxation in our DFT code, 3 runs (256 atoms): 16 to 22 s each on one H100."]}